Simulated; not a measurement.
{"formula": "LaYRh2", "space_group": "Amm2", "property": "orbital make-up of the electronic states", "method": {"name": "r²SCAN, with Löwdin's projections of the states", "program": "our DFT code", "known_error": "In our tests on 61 crystals, our DFT code and VASP agreed within 0.05 eV on a centre and 1 point on a share nine times in ten, but another choice of orbitals often changes a share by 10 to 60% of itself, and typically moves a centre by 0.1 eV, or by 0.3 for an early metal's d and 0.7 for a metal's p."}, "notes": ["Our DFT code projects the states on free atoms' orbitals, made orthogonal by Löwdin's method, and our own script averages over energy, so counts and shares are approximate.", "A shell's centre is the mean energy of the middle 80% of its filled states, over all its element's atoms, and its marks are the means around their 10% and 90% points. Its count includes its share of the bonds, so a formally empty shell has one too.", "Energies are from the Fermi level, and states are counted down to −12 eV, or −17 for La 5d and Y 4d. A shell may have gaps between its marks, so its centre is a mean and needn't be a level. Weight in a distant band can pull a mark far out, and the centre too.", "Densities of states are of both spins, and are converged to about 5%, except beside narrow peaks and in dips. Those at the Fermi level are averaged over about 0.1 eV, so beside a steep edge they take in its tail.", "The rest of the states lies in shells that aren't named, such as most elements' outer s, or in no orbital, as between the atoms. Most metals' empty p shells aren't projected on, so their neighbours' counts and shares take in part of that weight.", "The d shells of La and Y are wide enough to take in part of the neighbours' states, so their weight in the filled states and at the Fermi level can be too high.", "The f shell of La is empty in the free atom, so its count is mixed in from other states, and its weight in the filled states and at the Fermi level depends much on the projection."], "structure": {"cell": {"a": 4.176, "b": 3.902, "c": 10.94}, "sites": [["La", "2a", 0, 0, 0], ["Y", "2b", 0.5, 0, 0.2816], ["Rh", "2a", 0, 0, 0.7328], ["Rh", "2b", 0.5, 0, 0.5602]], "relaxed_in": "r²SCAN", "starting_structure": "a calculated one from the Alexandria database"}, "values": {"filled_shells": {"La 5d": {"electrons_per_atom": 2.2, "centre_eV": -2.1, "lower_mark_eV": -3.3, "upper_mark_eV": -0.5}, "La 4f": {"electrons_per_atom": 0.2, "centre_eV": -1.56, "lower_mark_eV": -2.9, "upper_mark_eV": -0.4}, "Y 4d": {"electrons_per_atom": 1.8, "centre_eV": -2.0, "lower_mark_eV": -3.4, "upper_mark_eV": -0.5}, "Rh 4d": {"electrons_per_atom": 8.4, "centre_eV": -2.02, "lower_mark_eV": -3.1, "upper_mark_eV": -0.9}}, "states_at_the_fermi_level_per_eV_per_atom": 0.26, "mean_states_per_eV_per_atom_in_ranges_from_the_fermi_level": {"−1.5 to 0 eV": 1.37, "−0.3 to 0 eV": 0.48, "0 to 0.3 eV": 0.23, "0 to 1.5 eV": 0.6}, "shares_at_the_fermi_level_percent": {"Rh 4d": 27, "La 5d": 24, "Y 4d": 21, "La 4f": 3, "the rest": 26}, "states_at_the_fermi_level_per_eV_per_atom_of_its_element": {"La 5d": 0.25, "La 4f": 0.027, "Y 4d": 0.22, "Rh 4d": 0.14}}, "ground_state": {"method": "r²SCAN", "program": "our DFT code", "energy_above_hull_meV_per_atom": 67, "magnetic_order": "none"}, "notes_on_the_results": {"notes": ["Within 1.5 eV of the Fermi level the density of states, per eV and atom and averaged over about 0.1 eV, is highest (2.23) at −1.00 eV. Within 1.5 eV of the Fermi level it is lowest (0.22) at +0.10 eV."]}, "run_times": {"this_property": ["Our DFT code, r²SCAN single point with density of states (4 atoms, 900 k-points, 5,184-point k-mesh for the density of states): 32 s on 16 vCPUs (AMD EPYC)."]}}